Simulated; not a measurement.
{"formula": "TbMgNi", "space_group": "Cmcm", "property": "plasma frequency and Fermi velocity", "method": {"name": "r²SCAN", "program": "Our DFT code and BoltzTraP2 26.3.1", "known_error": "In our tests on 28 metals, its plasma frequencies missed the measured ones by 13% in the median and were mostly too high, most of all in the magnets Fe and FeSn, at 1.7 and 2.6 times the measured."}, "notes": ["BoltzTraP2 interpolated the bands from 744 irreducible k-points. The sums over the Fermi surface are at 300 K, without spin–orbit coupling. The plasma frequency is Drude's, unscreened. All electrons are taken to have one mean free path λ, which isn't calculated. Correlations that make electrons heavier are left out.", "The remaining notes are on the crystal's structure and ground state.", "Tb is calculated as trivalent, with its 4f electrons held in the core, so their moment and levels are left out. Its PAW file is pslibrary's, regenerated with an added f projector that was set by agreement with VASP."], "caution": "The crystal's structure or ground state is in some doubt; see the notes after the results.", "values": {"plasma_frequency_eV": 4.31, "rms_fermi_velocity_1e5_m_per_s": 4.86, "resistivity_times_mean_free_path_1e-16_ohm_m2": 13.5, "lowest_plasma_frequency_eV": 3.84, "highest_plasma_frequency_eV": 4.73, "resistivity_times_mean_free_path_along_best_axis_1e-16_ohm_m2": 11.6, "resistivity_times_mean_free_path_along_worst_axis_1e-16_ohm_m2": 15.1}, "structure": {"cell": {"a": 3.638, "b": 17.719, "c": 3.937}, "sites": [["Tb", "4c", 0, 0.0868, 0.25], ["Mg", "4c", 0, 0.2966, 0.25], ["Ni", "4c", 0, 0.4577, 0.25]], "relaxed_in": "r²SCAN", "starting_structure": "a calculated one from the Materials Project"}, "ground_state": {"method": "r²SCAN", "program": "our DFT code", "energy_above_hull_meV_per_atom": 0, "magnetic_order_without_4f_moments": "none"}, "notes_on_the_results": {"notes": ["The plasma frequency is 4.73 eV along c, 4.30 along a and 3.84 along b, with a root mean square of 4.31. On their own k-mesh, these sums have 0.63 states per eV and atom at the Fermi level.", "The resistivity times λ is 11.6 × 10⁻¹⁶ Ω m² along c, 14.4 along b and 15.1 along a, with a harmonic mean of 13.5.", "The remaining notes are on the crystal's structure and ground state.", "Learned potentials relaxed some other structures of this formula and put them higher, and DFT didn't calculate them, so one may still be lower."]}, "run_times": {"this_property": ["Our DFT code, r²SCAN single point with band energies (6 atoms, 384 k-points, bands at 125 k-points): 17 s on 4 vCPUs (AMD EPYC).", "Our DFT code, r²SCAN single point with band energies, 4 runs (6 atoms, 384 k-points): from 7 s to 12 s (both of those: bands at 320 k-points) on 16 vCPUs (AMD EPYC), summing to 37 s.", "BoltzTraP2, band interpolation and Boltzmann transport, 3 runs (6 atoms, 5 bands): from 6 s (292 irreducible k-points) to 7 s (744 irreducible k-points) on 4 vCPUs (AMD EPYC), summing to 20 s.", "Together these used 12 vCPU-minutes."]}}